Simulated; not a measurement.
{"material": "amorphous Si₆₈Ca₂₆Mg₆ oxide", "nominal_atomic_percent": {"Ca": 9.7, "Mg": 2.24, "O": 62.69, "Si": 25.37}, "how_its_cells_were_made": "The learned potential PET-MAD-S 1.6 cooled 6 melts of about 100 atoms (starting temperature 3500 to 4200 K) at 77 to 93 K/ps, with its pressure corrected to DFT's, to 45% of their starting temperature, and then to 300 K in a few ps. VASP, in r²SCAN+rVV10 without spin, then relaxed each glass's atoms and volume at 0 K. Springs kept the hot anions from pairing. So fast a quench leaves more disorder than a real glass has, and the composition may really crystallise or unmix.", "cell": "Number 3 of 6. One cell's values scatter about the glass's.", "atoms_in_the_cell": {"Ca": 9, "Mg": 3, "O": 62, "Si": 25}, "structure": {"method": "A learned potential's quench, last relaxed in r²SCAN+rVV10 by our DFT code.", "cubic_cell_side_angstrom": 11.128, "positions_angstrom": {"Ca": [[7.83, 10.34, 8.95], [6.47, 1.31, 5.63], [6.96, 6.82, 7.41], [0.76, 6.26, 9.76], [7.65, 8.37, 4.45], [7.82, 7.33, 0.75], [4.03, 6.79, 10.47], [3.2, 0.13, 6.2], [3.85, 1.4, 2.34]], "Mg": [[3.08, 2.49, 10.34], [0.76, 0.05, 9.37], [9.4, 0.71, 5.08]], "O": [[10.71, 6.53, 7.64], [2.09, 10.38, 8.16], [9.98, 0.3, 9.05], [8.76, 2.55, 8.72], [9.89, 4.27, 3.57], [7.55, 4.84, 4.71], [9.52, 8.69, 8.57], [6.58, 9.56, 2.45], [10.87, 8.94, 1.58], [1.45, 2.02, 9.23], [7.94, 10.7, 4.37], [5.36, 10.61, 6.21], [10.87, 1.95, 7.17], [2.06, 3.17, 6.9], [10.01, 7.11, 10.62], [8.51, 2.43, 4.93], [5.93, 7.97, 5.77], [4.35, 8.63, 3.36], [10.63, 0.45, 0.72], [5.4, 7.75, 0.94], [8.53, 0.61, 6.92], [3.91, 9.48, 9.9], [8.81, 7.67, 6.25], [5.92, 0.93, 3.26], [7.58, 3.96, 10.65], [5.25, 5.35, 3.63], [3.28, 4.01, 4.76], [4.03, 3.91, 9.56], [1.92, 7.93, 2.7], [2.22, 1.23, 4.06], [6.43, 3.64, 8.28], [0.05, 9.55, 10.44], [8.45, 9.21, 10.81], [5.55, 6.0, 8.97], [7.05, 4.16, 2.12], [2.82, 3.02, 1.09], [6.45, 8.94, 8.08], [2.9, 5.24, 2.52], [10.89, 8.46, 4.15], [1.22, 10.68, 2.38], [9.24, 5.12, 1.15], [0.1, 4.21, 8.38], [8.27, 0.35, 1.94], [10.52, 1.28, 3.18], [1.93, 10.71, 0.04], [10.81, 6.52, 2.56], [2.24, 5.49, 0.06], [0.1, 8.9, 6.67], [4.36, 4.6, 7.03], [3.91, 8.79, 7.3], [7.45, 6.72, 2.88], [8.64, 5.11, 8.44], [4.2, 10.14, 1.34], [2.3, 7.69, 9.11], [9.13, 2.59, 1.21], [0.58, 4.21, 1.68], [4.13, 0.95, 10.82], [9.75, 4.49, 6.13], [3.17, 6.67, 4.67], [2.21, 9.16, 4.97], [4.36, 2.06, 6.19], [0.23, 10.91, 4.96]], "Si": [[3.55, 3.42, 6.25], [6.83, 5.32, 3.31], [5.45, 9.12, 6.81], [10.02, 7.97, 7.22], [0.87, 0.56, 3.57], [7.12, 11.04, 3.01], [10.06, 5.04, 7.59], [3.67, 5.31, 3.91], [9.54, 1.33, 7.94], [2.94, 9.06, 8.58], [0.91, 2.81, 7.95], [9.83, 8.64, 10.23], [5.13, 8.94, 1.96], [9.64, 1.16, 1.76], [8.2, 3.88, 1.01], [10.45, 5.0, 2.25], [2.96, 8.09, 3.94], [7.83, 3.79, 9.05], [0.5, 10.26, 0.85], [3.57, 10.61, 11.02], [0.3, 7.96, 2.69], [0.59, 9.33, 5.22], [5.03, 4.53, 8.53], [8.92, 3.95, 4.83], [2.17, 4.47, 1.29]]}}, "density": {"method": "The volume that VASP's r²SCAN+rVV10 gave after the learned potential's quench.", "known_error": "It was 4% from the measured density (root mean square) in 45 oxide glasses and dense films.", "g_per_cm3": 2.56}, "thermal_conductivity": {"method": "Calculated by the harmonic theory of Allen and Feldman, in r²SCAN+rVV10 without spin, by our plane-wave PAW DFT code. That relaxed the cell's atoms again at its volume, to 0.003 eV/Å, and found its force constants by perturbation theory, at 500 eV and Γ. They were interpolated to 4×4×4 wavevectors, with the long-ranged forces of the Born charges. A mode's diffusivity sums its couplings to the others by the heat flux, and we gave that sum's delta function a Gaussian's standard deviation of 1.4 meV, which is four spacings of the lower half of the modes. The modes have Bose–Einstein statistics, and the structure is frozen at every temperature. Anharmonicity, the long free paths of sound waves, any electrons' heat and a film's interfaces are left out.", "known_error": "It usually reads low, and it failed its check on films. For about 55 bulk oxide glasses at room temperature, it gave a median 0.8 of the measured value, and 0.65 to 1.1 for eight in ten. About a quarter of those were measured as diffusivities, which we multiplied by our own heat capacities. For 19 oxide and nitride films the median was 0.8 too, but that range was 0.5 to 1.6, and it predicted the changes between one laboratory's films no better than assuming none. In–Zn and In–Ga–Zn oxides read 0.45 to 0.75, and no oxide of Hf or Zr could be checked. Other temperatures are nearly unchecked, and the cold values can be much lower still, as Si₃N₄'s was at 100 K.", "cautions": ["Some of these results are doubtful; see the notes after them."], "at_300_k_w_per_m_k": 0.907, "along_x_y_and_z_at_300_k_w_per_m_k": [0.994, 0.839, 0.888], "by_temperature_w_per_m_k": {"100 K": 0.486, "150 K": 0.656, "200 K": 0.769, "250 K": 0.849, "300 K": 0.907, "400 K": 0.985, "500 K": 1.03, "600 K": 1.06}, "notes_on_the_results": {"cautions": ["In this cell, some interpolated modes away from Γ are imaginary, and are left out."]}}, "dielectric_response": {"method": "Perturbation theory in r²SCAN+rVV10 by our DFT code, on a shifted 2×2×2 mesh, with the ions' part from the harmonic modes at Γ. One soft mode can dominate that part in a cell.", "known_error": "These weren't themselves checked against measurements. In 356 oxide cells both constants were a median 2% above those of a method in VASP, whose static constant erred by about 25% against measured oxides. That one was 1.6 to 1.8 times too high for five of nine films with much La or Zr, and only 0.4 to 0.6 of the four highest measured constants, those of Nb₂O₅, SrTa₂O₆, LaLuO₃ and a bismuth borate.", "electronic_dielectric_constant": 2.44, "static_dielectric_constant": 6.98, "mean_born_charges_e": {"Ca": 2.32, "Mg": 2.0, "O": -1.71, "Si": 3.16}}, "run_times": ["r²SCAN+rVV10 relaxation, perturbation theory with a field and Allen–Feldman sums in our DFT code (99 atoms): 401 s on 16 vCPUs (AMD EPYC)."]}